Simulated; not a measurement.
{"formula": "Ag10Si3S11", "space_group": "P-1", "property": "effective masses", "method": {"name": "r²SCAN without spin–orbit coupling or phonons, as the bare bands' conductivity masses, averaged over each edge's carriers at 300 K", "program": "The DFT code and BoltzTraP2 26.3.1", "known_error": "In our tests against HSE06 with spin–orbit coupling, r²SCAN's mean masses were 8% off for the electrons of 12 semiconductors and 13% off for the holes of nine, which were mostly too light."}, "notes": ["A carrier's mass is the harmonic mean over directions.", "The distance to the next band is the least at one k-point, among the states within 0.1 eV of the edge.", "Coordinates of k are in the reciprocal axes of the conventional cell.", "The remaining notes are on the crystal's structure and ground state.", "r²SCAN puts Cu's and Ag's filled d levels too high, so such a compound's gap is typically 0.6 to 1.1 eV too narrow, and can close."], "caution": "The crystal's structure or ground state is in some doubt; see the notes after the results.", "structure": {"cell": {"a": 6.433, "b": 12.389, "c": 13.569, "alpha": 68.7, "beta": 80.06, "gamma": 79.15}, "sites": [["Ag", "2i", 0.0087, 0.2668, 0.3129], ["Ag", "2i", 0.0588, 0.687, 0.4706], ["Ag", "2i", 0.1143, 0.9625, 0.6534], ["Ag", "2i", 0.2051, 0.5852, 0.0357], ["Ag", "2i", 0.2349, 0.4007, 0.8316], ["Ag", "2i", 0.2864, 0.8375, 0.1225], ["Ag", "2i", 0.2851, 0.3615, 0.6297], ["Ag", "2i", 0.3278, 0.0234, 0.9009], ["Ag", "2i", 0.3916, 0.9674, 0.2989], ["Ag", "2i", 0.3367, 0.7308, 0.8108], ["Si", "2i", 0.1938, 0.1793, 0.0639], ["Si", "2i", 0.3024, 0.5137, 0.3021], ["Si", "2i", 0.4845, 0.2094, 0.4604], ["S", "2i", 0.0168, 0.5258, 0.6647], ["S", "2i", 0.0312, 0.3285, 0.1049], ["S", "2i", 0.1053, 0.0175, 0.1782], ["S", "2i", 0.1111, 0.2021, 0.911], ["S", "2i", 0.1945, 0.8639, 0.5141], ["S", "2i", 0.285, 0.1564, 0.609], ["S", "2i", 0.3232, 0.6796, 0.3084], ["S", "2i", 0.3954, 0.1718, 0.3365], ["S", "2i", 0.4704, 0.4962, 0.1577], ["S", "2i", 0.4705, 0.8186, 0.9456], ["S", "2i", 0.4819, 0.3963, 0.4295]], "relaxed_in": "r²SCAN", "starting_structure": "a calculated one from the Materials Project"}, "values": {"electron_mass_mₑ": 0.3, "electron_masses_by_direction_mₑ": {"at 25° from [1−10]": 0.26, "normal to the ab plane": 0.32, "at 11° from [110]": 0.35}, "electron_density_of_states_mass_mₑ": 0.3, "effective_density_of_conduction_states_at_300_K_per_cm3": 4e+18, "conduction_bottom_at": "Γ", "distance_to_the_next_conduction_band_eV": 0.84, "hole_mass_mₑ": 1.7, "hole_masses_by_direction_mₑ": {"at 16° from a": 0.85, "at 2° from [10−1]": 2.1, "at 3° from the normal to the ac plane": 13}, "hole_density_of_states_mass_mₑ": 3.1, "effective_density_of_valence_states_at_300_K_per_cm3": 1.4e+20, "valence_top_at": "zone-boundary point k = (0.5, 0.5, 0.5)", "distance_to_the_next_valence_band_eV": 0.0}, "ground_state": {"method": "r²SCAN", "program": "dft", "energy_above_hull_meV_per_atom": 0, "magnetic_order": "none"}, "notes_on_the_results": {"notes": ["The remaining notes are on the crystal's structure and ground state.", "The crystal's relaxation moved far from the starting structure."]}, "run_times": {"this_property": ["r²SCAN single point with band energies, 7 runs (48 atoms, 12 k-points): from 13 s (bands at 1 k-point) to 5.3 min (bands at 320 k-points) on 16 vCPUs (Intel Xeon), summing to 20 min.", "BoltzTraP2, band interpolation and Boltzmann transport (48 atoms, 7 bands, 622 irreducible k-points): 19 s on 4 vCPUs (AMD EPYC).", "Together these used 5.5 vCPU-hours."]}}